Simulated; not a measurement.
{"series": "Selective deposition: a molecule's loss from a layer of each inhibitor on amorphous SiO₂ with 4.1 OH per nm², by heat", "what_changes": "the inhibitor", "about": "These values are gathered from the members' own records, and the series may have further members that aren't given here. A pair of members is compared in the methods that have both. The methods disagree on it if two put it in opposite orders, each by more than any stated margin, and it's otherwise too close to tell if one is within that margin. Signs are counted likewise. A percentage is null where the mean size is within the margin. Agreement between methods doesn't show that they're right.", "quantities": [{"quantity": "the energy of the fastest reaction's top, from the reactants, in eV", "methods_and_checks": ["Each member is the first loss from one small, full layer, of a molecule from its better-held half (or of the nearest pairs, for a disulfide). A molecule's going back as it came is left out of the losses by heat. Which sorts were searched depends on what lies near those molecules, such as a proton of the face's, so a difference between members may be their packings' doing. A lower path, or another reaction altogether, may exist. Plane-wave PAW DFT on slabs in the DFT code. Learned potentials proposed the structures, r²SCAN+rVV10 converged them, and any other method is a single point on those. Energies have no zero-point terms. The fastest of the searched reactions is taken for each member, by transition-state theory at 250 °C and 10 Pa, so its sort can change along the series. No rate can exceed the gas's collisions with a site. A star marks what is bound to the surface, and an amorphous face is one small patch, whose sites may not be typical. A product can fall back until its by-product leaves, or until a further step uses it up, which is assumed to take a second. An H atom that splits off an arriving molecule on a metal is assumed not to return. This method's transition states missed our check against measurements: r²SCAN+rVV10 put 18 of 19, mostly of small molecules on silicon and metals, lower against the gas than experiments do, and was off by 0.38 eV on average (76% of their mean size, or 3.7 decades in a rate at 250 °C), and rev-vdW-DF2 by 0.30 eV (59%). A second check judged r²SCAN+rVV10's mean errors by pass marks that we fixed beforehand. Its measurements are mostly of small molecules, and its desorptions mostly of weakly bound ones, near 200 K. The 55 free-energy barriers to desorption from metals were 22% off, mostly too high, which passes, but is no better than guessing one value for all (rev-vdW-DF2 was 30% off, mostly too low, and misses). Without Au and Ag r²SCAN+rVV10's error is 32%, which would miss. The 31 on bare oxides and graphite were 18% off, which passes (rev-vdW-DF2 was 29% off, and misses). The 20 prefactors of desorption were 1.5 decades off, mostly too high, which only just passes, but is no better than guessing one value for all. The 16 free-energy barriers to a first reaction on metals were 26% off, mostly too low, which misses (rev-vdW-DF2 was 26% off, mostly too low, and misses). The 14 free-energy barriers to a layer's decomposition on metals were 51% off, mostly too high, which misses, and is no better than guessing one value for all (rev-vdW-DF2 was 50% off, and misses). The worst was four times too high, in a perfect layer that left its fragments no free site, and 3 more layers gave no value. The 10 chances that a precursor reacts at a collision were 4.2 decades off, too high in 8, which misses, and is no better than guessing one value for all (rev-vdW-DF2 was 4.0 decades off, too high in 8, and misses). About half of those references are our estimates from the dose that saturates a face, whereas the calculation is for its best site. The 12 chances that H₂ or CH₄ reacts at a collision with a metal were 1.6 decades off, too high in 12, which passes (rev-vdW-DF2 was 1.0 decades off, too high in 10, and passes). The 43 full layers' densities were 27% off, which misses. On metals the outcome was right for 42 of 43 molecules that react on heating, and 18 of 27 that leave whole, which misses. Another 5 of its slowest cases hadn't ended. No rate was checked for a precursor of Mo, Ru or Hf, on a native oxide, or for any precursor on a layer. These are calculated steps on ideal slabs, and no forecast of whether or where a film grows, even where the methods agree. A rule that we built on such steps called 22 of 50 published cases of selective deposition rightly (44%), where always saying “no selectivity” gets 25."], "members": [{"member": "APTES [(3-aminopropyl)triethoxysilane]", "note": "C₇H₁₈NO₂Si* + H* → C₃H₉N + C₄H₁₀O₂Si*. A stretch of its way has no located saddle, and a higher one may lie there. One of its bonds parts where no saddle was located, so its saddle is that of another stage.", "r²SCAN+rVV10": 2.58, "rev-vdW-DF2": 2.51, "optB88-vdW": 2.59, "HSE06-D3(BJ)": 2.63, "ωB97M-V": 2.76}, {"member": "AcOH [acetic acid]", "note": "C₂H₃O₂* + H* → AcOH. In r²SCAN+rVV10 its products lie 0.54 eV above that top, which can matter more to its rate. The step C₂H₃O₂* + H* → AcOH uses up a cell's 1 remaining acidic H, so by itself it can take at most 1 of its 5 molecules, and only thins the layer. The layer is crowded, in that its weakest molecule gains 0.3 eV less than a lone one in r²SCAN+rVV10. Any one molecule's loss can relieve that, so a fast loss may only thin the layer.", "r²SCAN+rVV10": 1.04, "optB88-vdW": 0.96, "HSE06-D3(BJ)": 1.13, "ωB97M-V": 1.04}, {"member": "EtOH [ethanol]", "note": "C₂H₅O* + H* → EtOH. Another proposed path, which might be lower, came to nothing in DFT. In r²SCAN+rVV10 its products lie 0.59 eV above that top, which can matter more to its rate. The step C₂H₅O* + H* → EtOH uses up a cell's 1 remaining acidic H, so by itself it can take at most 1 of its 5 molecules, and only thins the layer.", "r²SCAN+rVV10": 1.63, "rev-vdW-DF2": 1.51, "optB88-vdW": 1.58, "HSE06-D3(BJ)": 1.62, "ωB97M-V": 1.69}, {"member": "HBpin [pinacolborane]", "note": "C₆H₁₂BO₃* + H* → C₆H₁₃BO₃. Its top has no imaginary vibration among the atoms that were moved, so it's very flat, or needs more of the face to move. In r²SCAN+rVV10 its products lie 0.42 eV above that top, which can matter more to its rate. The step C₆H₁₂BO₃* + H* → C₆H₁₃BO₃ uses up a cell's 2 remaining acidic H, so by itself it can take at most 2 of its 4 molecules, and only thins the layer. The layer is crowded, in that its weakest molecule gains up to 0.8 eV less than a lone one in r²SCAN+rVV10. Any one molecule's loss can relieve that, so a fast loss may only thin the layer.", "r²SCAN+rVV10": 1.91, "rev-vdW-DF2": 1.72, "optB88-vdW": 1.81, "HSE06-D3(BJ)": 1.89, "ωB97M-V": 1.95}, {"member": "Hthd [2,2,6,6-tetramethyl-3,5-heptanedione (enol)]", "note": "C₁₁H₁₉O₂* + H* → Hthd. In r²SCAN+rVV10 its products lie 0.97 eV above that top, which can matter more to its rate. The layer is crowded, in that its weakest molecule gains up to 0.5 eV less than a lone one in r²SCAN+rVV10. Any one molecule's loss can relieve that, so a fast loss may only thin the layer.", "r²SCAN+rVV10": 2.49, "rev-vdW-DF2": 2.2, "optB88-vdW": 2.26, "HSE06-D3(BJ)": 2.56, "ωB97M-V": 2.46}, {"member": "MeSO₃H [methanesulfonic acid]", "note": "CH₃O₃S* + H* → MeSO₃H. A stretch of its way has no located saddle, and a higher one may lie there. In r²SCAN+rVV10 its products lie 0.81 eV above that top, which can matter more to its rate. The step CH₃O₃S* + H* → MeSO₃H uses up a cell's 1 remaining acidic H, so by itself it can take at most 1 of its 5 molecules, and only thins the layer. The layer is crowded, in that its weakest molecule gains 0.5 eV less than a lone one in r²SCAN+rVV10. Any one molecule's loss can relieve that, so a fast loss may only thin the layer.", "r²SCAN+rVV10": 1.07, "rev-vdW-DF2": 0.94, "optB88-vdW": 1.0, "HSE06-D3(BJ)": 1.12, "ωB97M-V": 1.11}, {"member": "Si(nBu)(OH)₃ [butyltrihydroxysilane]", "note": "C₄H₁₁O₃Si* + H* → Si(nBu)(OH)₃. A stretch of its way has no located saddle, and a higher one may lie there. One of its bonds parts where no saddle was located, so its saddle is that of another stage. In r²SCAN+rVV10 its products lie 1.21 eV above that top, which can matter more to its rate.", "r²SCAN+rVV10": 1.84, "rev-vdW-DF2": 1.64, "optB88-vdW": 1.65, "HSE06-D3(BJ)": 1.88, "ωB97M-V": 1.78}, {"member": "Si(nPr)(OMe)₃ [trimethoxy(propyl)silane]", "note": "C₅H₁₃O₂Si* + H* → C₃H₈ + C₂H₆O₂Si*. A stretch of its way has no located saddle, and a higher one may lie there. The step C₅H₁₃O₂Si* + H* → C₃H₈ + C₂H₆O₂Si* uses up a cell's 2 remaining acidic H, so by itself it can take at most 2 of its 4 molecules, and only thins the layer. The step C₅H₁₃O₃Si* + H* → C₅H₁₄O₃Si uses up a cell's 2 remaining acidic H, so by itself it can take at most 2 of its 4 molecules, and only thins the layer. The layer is crowded, in that its weakest molecule gains 0.3 eV less than a lone one in r²SCAN+rVV10. Any one molecule's loss can relieve that, so a fast loss may only thin the layer.", "r²SCAN+rVV10": 2.6, "rev-vdW-DF2": 2.54, "optB88-vdW": 2.65, "HSE06-D3(BJ)": 2.67, "ωB97M-V": 2.79}, {"member": "SiMe(NMe₂)₃ [tris(dimethylamino)(methyl)silane]", "note": "C₅H₁₅N₂Si* + H* → CH₄ + C₄H₁₂N₂Si*. Its saddle is very loose, or another motion's.", "r²SCAN+rVV10": 2.74, "rev-vdW-DF2": 2.59, "optB88-vdW": 2.55, "HSE06-D3(BJ)": 2.89, "ωB97M-V": 2.72}, {"member": "SiMe₂(C₂H₄CF₃)(NMe₂) [(dimethylamino)dimethyl(3,3,3-trifluoropropyl)silane]", "note": "C₅H₁₀F₃OSi* + H* → C₅H₁₁F₃OSi. The path rises to its products with no saddle."}, {"member": "SiMe₂(NMe₂)₂ [bis(dimethylamino)dimethylsilane]", "note": "C₄H₁₂NOSi* + H* → C₄H₁₃NOSi. Another proposed path, which might be lower, came to nothing in DFT. In r²SCAN+rVV10 its products lie 0.46 eV above that top, which can matter more to its rate. The layer is crowded, in that its weakest molecule gains 0.5 eV less than a lone one in r²SCAN+rVV10. Any one molecule's loss can relieve that, so a fast loss may only thin the layer.", "r²SCAN+rVV10": 2.06, "rev-vdW-DF2": 1.89, "optB88-vdW": 1.96, "HSE06-D3(BJ)": 2.03, "ωB97M-V": 2.03}, {"member": "SiMe₂(nBu)(NMe₂) [butyl(dimethylamino)dimethylsilane]", "note": "C₆H₁₅OSi* + H* → C₆H₁₆OSi. A stretch of its way has no located saddle, and a higher one may lie there. Its top has no imaginary vibration among the atoms that were moved, so it's very flat, or needs more of the face to move. One of its bonds parts where no saddle was located, so its saddle is that of another stage. In r²SCAN+rVV10 its products lie 0.93 eV above that top, which can matter more to its rate.", "r²SCAN+rVV10": 2.04, "rev-vdW-DF2": 1.84, "optB88-vdW": 1.91, "HSE06-D3(BJ)": 1.98, "ωB97M-V": 2.04}, {"member": "SiMe₂(nOct)(NMe₂) [(dimethylamino)dimethyl(octyl)silane]", "note": "C₁₀H₂₃OSi* + H* → C₁₀H₂₄OSi. Its saddle is that of one stage of the reaction, and wasn't joined to the reactants and the product, so a higher one may lie on the way. In r²SCAN+rVV10 its products lie 1.16 eV above that top, which can matter more to its rate. The step C₁₀H₂₃OSi* + H* → C₁₀H₂₄OSi uses up a cell's 2 remaining acidic H, so by itself it can take at most 2 of its 4 molecules, and only thins the layer. The layer is crowded, in that its weakest molecule gains 0.5 eV less than a lone one in r²SCAN+rVV10. Any one molecule's loss can relieve that, so a fast loss may only thin the layer.", "r²SCAN+rVV10": 2.11, "rev-vdW-DF2": 2.0, "optB88-vdW": 2.07, "HSE06-D3(BJ)": 2.16, "ωB97M-V": 2.12}, {"member": "SiMe₂(tBu)(NMe₂) [(tert-butyl)(dimethylamino)dimethylsilane]", "note": "C₆H₁₅OSi* + H* → C₆H₁₆OSi. In r²SCAN+rVV10 its products lie 1.12 eV above that top, which can matter more to its rate. The layer is crowded, in that its weakest molecule gains 0.4 eV less than a lone one in r²SCAN+rVV10. Any one molecule's loss can relieve that, so a fast loss may only thin the layer.", "r²SCAN+rVV10": 1.37, "rev-vdW-DF2": 1.25, "optB88-vdW": 1.28, "HSE06-D3(BJ)": 1.42, "ωB97M-V": 1.37}, {"member": "SiMe₂Cl₂ [dichlorodimethylsilane]", "note": "C₂H₆ClOSi* + H* → C₂H₇ClOSi. In r²SCAN+rVV10 its products lie 0.57 eV above that top, which can matter more to its rate. The step C₂H₆ClOSi* + H* → C₂H₇ClOSi uses up a cell's 2 remaining acidic H, so by itself it can take at most 2 of its 4 molecules, and only thins the layer. The layer is crowded, in that its weakest molecule gains 0.3 eV less than a lone one in r²SCAN+rVV10. Any one molecule's loss can relieve that, so a fast loss may only thin the layer.", "r²SCAN+rVV10": 1.94, "rev-vdW-DF2": 1.75, "optB88-vdW": 1.81, "HSE06-D3(BJ)": 1.87, "ωB97M-V": 1.95}, {"member": "SiMe₃(NEt₂) [(diethylamino)trimethylsilane]", "note": "C₃H₉OSi* + H* → C₃H₁₀OSi. Its top has no imaginary vibration among the atoms that were moved, so it's very flat, or needs more of the face to move. In r²SCAN+rVV10 its products lie 0.67 eV above that top, which can matter more to its rate. The step C₃H₉OSi* + H* → C₃H₁₀OSi uses up a cell's 2 remaining acidic H, so by itself it can take at most 2 of its 4 molecules, and only thins the layer. The layer is crowded, in that its weakest molecule gains 0.4 eV less than a lone one in r²SCAN+rVV10. Any one molecule's loss can relieve that, so a fast loss may only thin the layer.", "r²SCAN+rVV10": 1.49, "rev-vdW-DF2": 1.4, "HSE06-D3(BJ)": 1.59, "ωB97M-V": 1.52}, {"member": "SiMe₃(NHSiMe₃) [hexamethyldisilazane]", "note": "C₃H₉OSi* + H* → C₃H₁₀OSi. Its top has no imaginary vibration among the atoms that were moved, so it's very flat, or needs more of the face to move. In r²SCAN+rVV10 its products lie 0.68 eV above that top, which can matter more to its rate. The step C₃H₉OSi* + H* → C₃H₁₀OSi uses up a cell's 2 remaining acidic H, so by itself it can take at most 2 of its 4 molecules, and only thins the layer. The layer is crowded, in that its weakest molecule gains 0.4 eV less than a lone one in r²SCAN+rVV10. Any one molecule's loss can relieve that, so a fast loss may only thin the layer.", "r²SCAN+rVV10": 1.49, "rev-vdW-DF2": 1.4, "optB88-vdW": 1.46, "HSE06-D3(BJ)": 1.59, "ωB97M-V": 1.52}, {"member": "SiMe₃(NMe₂) [(dimethylamino)trimethylsilane]", "note": "C₃H₉OSi* + H* → C₃H₁₀OSi. Its top has no imaginary vibration among the atoms that were moved, so it's very flat, or needs more of the face to move. In r²SCAN+rVV10 its products lie 0.67 eV above that top, which can matter more to its rate. The step C₃H₉OSi* + H* → C₃H₁₀OSi uses up a cell's 2 remaining acidic H, so by itself it can take at most 2 of its 4 molecules, and only thins the layer. The layer is crowded, in that its weakest molecule gains 0.4 eV less than a lone one in r²SCAN+rVV10. Any one molecule's loss can relieve that, so a fast loss may only thin the layer.", "r²SCAN+rVV10": 1.49, "rev-vdW-DF2": 1.39, "optB88-vdW": 1.46, "HSE06-D3(BJ)": 1.59, "ωB97M-V": 1.52}, {"member": "SiPh(OMe)₃ [trimethoxy(phenyl)silane]", "note": "C₈H₁₁O₂Si* + H* → C₆H₆ + C₂H₆O₂Si*. The layer is crowded, in that its weakest molecule gains 0.4 eV less than a lone one in r²SCAN+rVV10. Any one molecule's loss can relieve that, so a fast loss may only thin the layer.", "r²SCAN+rVV10": 1.72, "rev-vdW-DF2": 1.67, "optB88-vdW": 1.67, "HSE06-D3(BJ)": 1.93, "ωB97M-V": 1.82}, {"member": "benzotriazole", "note": "C₆H₄N₃* + H* → benzotriazole. One of its bonds parts where no saddle was located, so its saddle is that of another stage. In r²SCAN+rVV10 its products lie 0.94 eV above that top, which can matter more to its rate. The layer is crowded, in that its weakest molecule gains 0.4 eV less than a lone one in r²SCAN+rVV10. Any one molecule's loss can relieve that, so a fast loss may only thin the layer.", "r²SCAN+rVV10": 1.81, "rev-vdW-DF2": 1.76, "optB88-vdW": 1.8, "HSE06-D3(BJ)": 1.97, "ωB97M-V": 1.84}, {"member": "tBuCOOH [pivalic acid]", "note": "C₅H₉O₂* + H* → tBuCOOH. In r²SCAN+rVV10 its products lie 0.52 eV above that top, which can matter more to its rate. The step C₅H₉O₂* + H* → tBuCOOH uses up a cell's 2 remaining acidic H, so by itself it can take at most 2 of its 4 molecules, and only thins the layer. The layer is crowded, in that its weakest molecule gains 0.4 eV less than a lone one in r²SCAN+rVV10. Any one molecule's loss can relieve that, so a fast loss may only thin the layer.", "r²SCAN+rVV10": 1.27, "rev-vdW-DF2": 1.01, "optB88-vdW": 1.04, "HSE06-D3(BJ)": 1.26, "ωB97M-V": 1.25}, {"member": "triazole [1,2,4-triazole]", "note": "C₂H₂N₃* + H* → triazole. Another proposed path, which might be lower, came to nothing in DFT. In r²SCAN+rVV10 its products lie 1.01 eV above that top, which can matter more to its rate. The step C₂H₂N₃* + H* → triazole uses up a cell's 1 remaining acidic H, so by itself it can take at most 1 of its 5 molecules, and only thins the layer. The layer is crowded, in that its weakest molecule gains 0.6 eV less than a lone one in r²SCAN+rVV10. Any one molecule's loss can relieve that, so a fast loss may only thin the layer.", "r²SCAN+rVV10": 1.0, "rev-vdW-DF2": 0.91, "optB88-vdW": 0.98, "HSE06-D3(BJ)": 0.98, "ωB97M-V": 1.09}]}, {"quantity": "the fastest reaction's effective free-energy barrier G at 250 °C, in eV, such that its rate for a site is (kT/h) exp(−G/kT)"}]}